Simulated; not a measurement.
{"formula": "IOF3", "space_group": "P2_12_12_1", "property": "large polarons", "method": {"name": "r²SCAN+rVV10, by Fröhlich's model and Feynman's solution of it, from the band masses, the Born charges and the vibrations at Γ, with the response to a field in r²SCAN", "program": "dft", "known_error": "In our tests on six simple semiconductors and halides, the electrons' coupling lay within 20% of the value that follows from measurements in five (listed by Devreese, arXiv:cond-mat/0004497) and was half of it in CuCl (whose measured phonon we took from memory), and holes, edges of d or f bands and compounds of Pb, Bi or Po weren't tested."}, "notes": ["Spin–orbit coupling is left out. Where an edge is made of the levels of I, other than s levels, it can change that carrier's mass severalfold, and the other values change with the mass.", "Masses are in electron masses, at the polar phonons' energy from each band edge, and α is the Fröhlich coupling. The model leaves out short-range forces, which can trap a carrier whatever its α.", "Here k is in the reciprocal vectors of the cell that is given.", "The remaining notes are on the crystal's structure and ground state.", "The gap of a halide in r²SCAN+rVV10 is typically 25 to 35% too narrow, by our tests.", "With spin–orbit coupling a gap in r²SCAN+rVV10 is usually too narrow, so it needn't be nearer the real one than the gap without."], "caution": "Some of these results are doubtful; see the notes after them.", "structure": {"cell": {"a": 4.954, "b": 5.37, "c": 11.132}, "sites": [["I", "4a", 0.1563, 0.0667, 0.0903], ["O", "4a", 0.1854, 0.6578, 0.5315], ["F", "4a", 0.0335, 0.2813, 0.2197], ["F", "4a", 0.038, 0.0081, 0.6839], ["F", "4a", 0.1787, 0.1222, 0.4611]], "relaxed_in": "r²SCAN+rVV10", "starting_structure": "a calculated one from the Materials Project"}, "values": {"electron_frohlich_coupling": 3.73, "electron_polaron_binding_meV": 185, "electron_polaron_mass_m_e": 2.3, "hole_frohlich_coupling": 5.18, "hole_polaron_binding_meV": 263, "hole_polaron_mass_m_e": null, "mean_longitudinal_polar_phonon_meV": 47}, "ground_state": {"method": "r²SCAN+rVV10", "program": "dft", "energy_above_hull_meV_per_atom": 6, "magnetic_order": "none"}, "notes_on_the_results": {"notes": ["ε∞ is 2.96 and ε₀ is 7.91, and 1/ε∞ − 1/ε₀, as a mean over directions, is 0.207. The longitudinal polar modes that screen most lie between 13 and 100 meV. One mean stands for them only roughly.", "Electrons, at a point near k = (0.22, 0, 0): the conductivity mass is 0.94, and α uses ⟨√m⟩² = 0.97. Summed over the polar modes, α is 3.73, and with a mean phonon of 47 meV the length √(ħ/2mω) is 9.2 Å. The polaron is bound by 185 meV, and its mass is 2.3.", "Holes, at Γ: the conductivity mass is 1.6, and α uses ⟨√m⟩² = 1.8. Summed over the polar modes, α is 5.18, and with a mean phonon of 47 meV the length √(ħ/2mω) is 6.7 Å. The polaron is bound by 263 meV, and its mass is 11. With the band's anisotropy, the coupling is taken to add to the polaron's mass as α = 5.98 would in a round band. By direction and band, the masses run from about 0.80 to 3.7 or more, so one mass stands for them only roughly. The polaron's mass counts as no value, since at so strong a coupling it rises steeply with any error in α, and the carrier may trap itself.", "The remaining notes are on the crystal's structure and ground state.", "Learned potentials relaxed some other structures of this formula and put them higher, and DFT didn't calculate them, so one may still be lower."]}, "run_times": {"this_property": ["r²SCAN+rVV10 finite-difference Γ-point phonons with their ground state (20 atoms, 32 k-points): 97 s on 16 vCPUs (AMD EPYC).", "r²SCAN DFPT permittivity and Born charges with their ground state (20 atoms, 32 k-points, further k-points of its own for the field's response): 19 s on 16 vCPUs (AMD EPYC).", "r²SCAN+rVV10 single point with band energies, 2 runs (20 atoms, 32 k-points): 15 s (bands at 56 k-points) and 21 s (bands at 99 k-points) on 16 vCPUs (AMD EPYC).", "r²SCAN+rVV10 single point with band energies (20 atoms, 32 k-points, bands at 1 k-point): 13 s on 4 vCPUs (AMD EPYC).", "Together these used 41 vCPU-minutes."]}}